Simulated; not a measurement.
{"formula": "Li2Fe2Si4O11", "space_group": "P-1", "property": "orbital make-up of the electronic states", "method": {"name": "r²SCAN+U (U = 2.5 eV on Fe), with Löwdin's projections of the states", "program": "our DFT code", "known_error": "In our tests on eleven compounds of Cr to Ni, VASP's U, which acts on other orbitals than our DFT code's, gave the d states 1 to 9 points more of the valence edge, in one made the lowest empty state another band's, and moved the d states' centre up by up to 0.4 eV and the anion's p down by up to 0.6 in the five where those were compared, while another choice of orbitals often changes a share by 10 to 60% of itself."}, "notes": ["Our DFT code projects the states on free atoms' orbitals, made orthogonal by Löwdin's method, and our own script averages over energy, so counts and shares are approximate.", "A shell's centre is the mean energy of the middle 80% of its filled states, over all its element's atoms, and its marks are the means around their 10% and 90% points. Its count includes its share of the bonds, so a formally empty shell has one too.", "What a shell has below the lowest energy that is counted, as in the 2s bands of N, O and F, is left out, so its count can be short.", "Energies are from the valence-band top, and states are counted down to −12 eV. A shell may have gaps between its marks, so its centre is a mean and needn't be a level. Weight in a distant band can pull a mark far out, and the centre too.", "The U lowers the filled states of the shell that it acts on and raises the empty ones, so these figures depend on its size.", "The shares of the highest filled and the lowest empty state are means over any states that are degenerate with them. Those within 0.3 eV can differ, since a flatter band nearby can outweigh that state.", "The rest of the states lies in shells that aren't named, such as most elements' outer s, or in no orbital, as between the atoms. At the lowest empty state it is so large that the named shells are a poor description. Most metals' empty p shells aren't projected on, so their neighbours' counts and shares take in part of that weight.", "The remaining notes are on the crystal's structure and ground state.", "In our tests on oxides, the gap in r²SCAN with a U missed measured ones by 0.5 eV on average, and was about as often too wide as too narrow.", "r²SCAN+U can choose the wrong magnetic order, or give one to a crystal that really has none."], "caution": "The crystal's structure or ground state is in some doubt; see the notes after the results.", "values": {"filled_shells": {"Fe 3d": {"electrons_per_atom": 6.2, "centre_eV": -3.31, "lower_mark_eV": -6.2, "upper_mark_eV": -0.4}, "Si 3p": {"electrons_per_atom": 0.9, "centre_eV": -6.74, "lower_mark_eV": -9.1, "upper_mark_eV": -4.0}, "O 2p": {"electrons_per_atom": 5.2, "centre_eV": -4.94, "lower_mark_eV": -8.2, "upper_mark_eV": -2.8}}, "shares_within_0.3_eV_of_the_valence_band_top_percent": {"Fe 3d": 94, "O 2p": 5, "the rest": 1}, "shares_within_0.3_eV_of_the_conduction_band_bottom_percent": {"Fe 3d": 89, "O 2p": 3, "Si 3p": 1, "the rest": 6}, "shares_of_the_highest_filled_state_percent": {"Fe 3d": 93, "O 2p": 6, "the rest": 1}, "shares_of_the_lowest_empty_state_percent": {"O 2p": 2, "Si 3p": 1, "Fe 3d": 1, "the rest": 97}, "other_spins_edge_below_the_valence_band_top_eV": 1.16, "other_spins_edge_above_the_conduction_band_bottom_eV": 0.11, "top_and_bottom_have_opposite_spins": true}, "structure": {"cell": {"a": 6.992, "b": 7.456, "c": 8.673, "alpha": 99.78, "beta": 101.13, "gamma": 103.85}, "sites": [["Li", "2i", 0.105, 0.2934, 0.1981], ["Li", "2i", 0.3719, 0.7593, 0.8434], ["Fe", "2i", 0.1262, 0.8835, 0.6027], ["Fe", "2i", 0.3818, 0.1236, 0.3906], ["Si", "2i", 0.0259, 0.7231, 0.2282], ["Si", "2i", 0.2578, 0.1111, 0.9671], ["Si", "2i", 0.2635, 0.4746, 0.5981], ["Si", "2i", 0.4618, 0.7269, 0.2311], ["O", "2i", 0.0832, 0.9104, 0.3708], ["O", "2i", 0.1009, 0.2423, 0.9375], ["O", "2i", 0.1054, 0.4589, 0.7197], ["O", "2i", 0.1758, 0.9054, 0.8451], ["O", "2i", 0.1796, 0.3114, 0.4352], ["O", "2i", 0.2159, 0.656, 0.1832], ["O", "2i", 0.3113, 0.1215, 0.1552], ["O", "2i", 0.3178, 0.6946, 0.5915], ["O", "2i", 0.4379, 0.086, 0.6264], ["O", "2i", 0.474, 0.2314, 0.9341], ["O", "2i", 0.4675, 0.4494, 0.7149]], "relaxed_in": "r²SCAN+U (U = 2.5 eV on Fe)", "starting_structure": "a calculated one from the Materials Project"}, "ground_state": {"method": "r²SCAN+U", "program": "our DFT code", "energy_above_hull_meV_per_atom": 5, "magnetic_order": "ferromagnetic", "kind_of_order_is_decided_in_this_method": false}, "notes_on_the_results": {"notes": ["The remaining notes are on the crystal's structure and ground state.", "Learned potentials relaxed some other structures of this formula and put them higher, and DFT didn't calculate them, so one may still be lower.", "The magnetic order is undecided, since the lowest states are too close to rank with confidence.", "The gap depends on the order: in r²SCAN+U and on the same k-points, another state, with opposed spins and no net moment, has a gap that is 0.10 eV wider.", "The electrons with a U may settle in several states, and this is the lowest that a search found in this cell."]}, "run_times": {"this_property": ["Our DFT code, r²SCAN+U single point with density of states (38 atoms, 48 k-points, 504-point k-mesh for the density of states, spin-polarised): 2.4 min on 16 vCPUs (AMD EPYC)."]}}